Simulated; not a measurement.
{"formula": "Y6SnSb2", "space_group": "P-62m", "property": "magnetic moments under pressure", "method": {"name": "r²SCAN+rVV10, from cells of slightly less and more volume with the shape and atoms relaxed, at 0 K", "program": "dft", "known_error": "In our tests of r²SCAN on three strongly magnetic metals, the net moment's fall with pressure was within 12% of the measured one in two of them, but three times too small in YFe₂, and in 29 crystals whose d ln m/d ln V was 1 or more, another meta-GGA found no magnetic order in half, and typically differed by a factor of two in the rest."}, "notes": ["The values leave out spin–orbit coupling.", "The remaining notes are on the crystal's structure and ground state.", "r²SCAN+rVV10 can give a metal moments that are too large, or that the real one lacks, and can choose the wrong order."], "caution": "The crystal's structure or ground state is in some doubt; see the notes after the results.", "values": {"log_moment_slope_with_log_volume": 1.52, "hydrostatic_bulk_modulus_GPa": 64.2}, "structure": {"cell": {"a": 8.236, "c": 4.36}, "sites": [["Y", "3f", 0.4065, 0, 0], ["Y", "3g", 0.7439, 0, 0.5], ["Sn", "1a", 0, 0, 0], ["Sb", "2d", "1/3", "2/3", 0.5]], "relaxed_in": "r²SCAN+rVV10", "starting_structure": "a calculated one from the Alexandria database"}, "ground_state": {"method": "r²SCAN+rVV10", "program": "dft", "energy_above_hull_meV_per_atom": 33, "magnetic_order": "ferromagnetic", "kind_of_order_is_decided_in_this_method": false}, "notes_on_the_results": {"notes": ["With 2% less and more volume (steps of 0.02 in ln V), and the shape and atoms relaxed, in the same magnetic order, the pressure changes by +1.34 and −1.22 GPa, which is a bulk modulus of 64.2 GPa. Each 1% of volume changes a by 0.24% and c by 0.52%.", "The integral of the spin density's size, which is 0.51 μB per atom, changes by −2.48% when squeezed and by +3.59% when stretched, so d ln m/d ln V is 1.52. The net moment changes by −0.103 and +0.150 μB per formula unit.", "The remaining notes are on the crystal's structure and ground state.", "The magnetic order is undecided, since the lowest states are too close to rank with confidence.", "In its magnetic order, a distortion strains the crystal by up to 0.3% and shifts atoms by up to 0.03 Å, which is averaged out in the structure that is given."]}, "run_times": {"this_property": ["r²SCAN+rVV10 relaxation in a fixed cell, 8 runs (9 atoms, 360 k-points, spin-polarised): from 93 s to 2.7 min (both of those: 4 steps) on 16 vCPUs (Intel Xeon), summing to 16 min."]}}